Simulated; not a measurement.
{"formula": "Os2Ge3", "space_group": "Pbcn", "property": "refractive index and optical absorption", "method": {"name": "r²SCAN by independent particles, moved to HSE06's gap, without excitons, local fields, phonons or spin–orbit coupling", "program": "dft", "known_error": "In our tests on 54 crystals with direct gaps over 1.2 eV, it missed the refractive index measured below the gap by 3% on average, while Abbe numbers were about a quarter too high, and absorption near the edge was often only half the measured."}, "notes": ["If p, d or f levels of Os form a band edge, spin–orbit coupling mixes them, which can brighten a weak or forbidden transition, though not one that parity forbids, and can shrink the spread between polarisations.", "The onsets share the error of HSE06's gap. In our tests on 13 compounds of Ru, Rh or Os without moments, to which it gave under 2.3 eV, HSE06's gap was always wider than the measured one, by 0.35 eV on average.", "The remaining notes are on the crystal's structure and ground state.", "In an intermetallic compound, boride, carbide or silicide of a transition metal, the gap in r²SCAN can be too wide as well as too narrow.", "With spin–orbit coupling a gap in r²SCAN is usually too narrow, so it needn't be nearer the real one than the gap without."], "caution": "Some of these results are doubtful; see the notes after them.", "structure": {"cell": {"a": 11.534, "b": 9.259, "c": 5.772}, "sites": [["Os", "4c", 0, 0.039, 0.25], ["Os", "4c", 0, 0.5755, 0.25], ["Os", "8d", 0.2452, 0.1869, 0.2415], ["Ge", "8d", 0.0737, 0.2119, 0.9563], ["Ge", "8d", 0.1318, 0.3953, 0.4012], ["Ge", "8d", 0.1787, 0.0655, 0.5913]], "relaxed_in": "r²SCAN", "starting_structure": "a calculated one from the Materials Project"}, "values": {"refractive_index_at_long_wavelengths": 4.35, "electronic_permittivity": 18.9, "refractive_index_at_589_nm": 6.04, "refractive_index_at_589_nm_by_polarisation": {"along a": 6.2, "along b": 6.32, "along c": 5.69}, "birefringence_at_long_wavelengths": 0.166, "birefringence_at_589_nm": 0.628, "abbe_number": null, "onset_of_direct_absorption_at_1_per_μm_eV": 1.47, "onset_above_band_gap_eV": 0.2, "onset_of_direct_absorption_at_10_per_μm_eV": 1.9, "direct_absorption_at_589_nm_per_μm": 36, "efficiency_of_an_ideal_solar_cell_0.5_μm_thick_by_direct_absorption_percent": 26.8}, "ground_state": {"method": "r²SCAN", "program": "dft", "energy_above_hull_meV_per_atom": 0, "magnetic_order": "none"}, "notes_on_the_results": {"notes": ["Every transition is moved up by 0.38 eV, which makes the least direct gap 1.28 eV, as in HSE06. That is also its band gap.", "The transition across r²SCAN's least direct gap, at Γ, is weak: its Kane energy 2|p|²/m is 0.07 eV, as a mean over polarisations (0.20 along a, 0.00 along b and 0.00 along c). The first transition at that point whose mean Kane energy is 1 eV or more lies 0.16 eV higher.", "Some polarisation reaches 1 per μm at 1.44 eV, and at 1.79 eV all of them do, a spread of 0.35 eV. By axis, it is first reached at 1.67 eV along a, 1.79 eV along b and 1.44 eV along c.", "Up to 8 eV, the mean ε₂, smoothed by 0.1 eV, has peaks of 21 at 2.3 eV and 21 at 5.9 eV.", "Light of 589 nm lies above the direct gap, so the index there is the real part of a complex one, which we haven't tested and which can change fast with the wavelength. The mean index doesn't rise from 656 nm to 486, where it is 5.75 and 4.73, so it has no Abbe number.", "Sunlight (AM1.5G) offers 36.5 mA/cm² above the band gap of 1.28 eV, of which a film 500 nm thick on a mirror, with no reflection at its front, absorbs 29.8. With only the radiative loss of a perfect absorber with that gap, a film's efficiency would be 26.8%.", "Spin–orbit coupling, which is left out, narrows the least direct gap by 0.10 eV, and may move the onsets by as much.", "The remaining notes are on the crystal's structure and ground state.", "The ground state's band edges weren't searched for again with spin–orbit coupling, so its gap with that may be too wide."]}, "run_times": {"this_property": ["HSE06 single point with band energies (40 atoms, 16 k-points, bands at 7 k-points): 39 s on 32 vCPUs (AMD EPYC).", "r²SCAN single point with independent-particle optics (40 atoms, 48 k-points, 12-point k-mesh for the optics, 504 bands, k·p interpolation between the k-points): 1.9 min on 16 vCPUs (AMD EPYC).", "r²SCAN single point with independent-particle optics (40 atoms, 48 k-points, 1 k-point for the optics, 132 empty bands): 65 s on 16 vCPUs (Intel Xeon).", "Together these used 69 vCPU-minutes."]}}